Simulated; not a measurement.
{"formula": "In2O3", "space_group": "Pbcn", "property": "orbital make-up of the electronic states", "method": {"name": "r²SCAN, with Löwdin's projections of the states", "program": "our DFT code", "known_error": "In our tests on 61 crystals, our DFT code and VASP agreed within 0.05 eV on a centre and 1 point on a share nine times in ten, but another choice of orbitals often changes a share by 10 to 60% of itself, and typically moves a centre by 0.1 eV, or by 0.3 for an early metal's d and 0.7 for a metal's p."}, "notes": ["Our DFT code projects the states on free atoms' orbitals, made orthogonal by Löwdin's method, and our own script averages over energy, so counts and shares are approximate.", "A shell's centre is the mean energy of the middle 80% of its filled states, over all its element's atoms, and its marks are the means around their 10% and 90% points. Its count includes its share of the bonds, so a formally empty shell has one too.", "What a shell has below the lowest energy that is counted, as in the 2s bands of N, O and F, is left out, so its count can be short.", "Energies are from the valence-band top, and states are counted down to −12 eV, or −17 for In 5s. A shell may have gaps between its marks, so its centre is a mean and needn't be a level. Weight in a distant band can pull a mark far out, and the centre too.", "The shares of the highest filled and the lowest empty state are means over any states that are degenerate with them. Those within 0.3 eV can differ, since a flatter band nearby can outweigh that state.", "The rest of the states lies in shells that aren't named, such as most elements' outer s, or in no orbital, as between the atoms.", "These states are calculated without spin–orbit coupling, which would split In 5p.", "The remaining notes are on the crystal's structure and ground state.", "The gap of an oxide of Zn, Cd, In or tetravalent Sn in r²SCAN is often half the real one."], "caution": "Some of these results are doubtful; see the notes after them.", "structure": {"cell": {"a": 7.974, "b": 5.516, "c": 5.611}, "sites": [["In", "8d", 0.1146, 0.2475, 0.0288], ["O", "4c", 0, 0.9573, 0.25], ["O", "8d", 0.1508, 0.3904, 0.3955]], "relaxed_in": "r²SCAN", "starting_structure": "a calculated one from the Materials Project"}, "values": {"filled_shells": {"In 5s": {"electrons_per_atom": 0.6, "centre_eV": -4.44, "lower_mark_eV": -5.3, "upper_mark_eV": -2.4}, "In 5p": {"electrons_per_atom": 0.7, "centre_eV": -2.73, "lower_mark_eV": -4.6, "upper_mark_eV": -1.1}, "O 2p": {"electrons_per_atom": 4.9, "centre_eV": -1.8, "lower_mark_eV": -4.5, "upper_mark_eV": -0.2}}, "shares_within_0.3_eV_of_the_valence_band_top_percent": {"O 2p": 95, "In 5p": 1, "the rest": 4}, "shares_within_0.3_eV_of_the_conduction_band_bottom_percent": {"In 5s": 61, "O 2p": 7, "In 5p": 4, "the rest": 28}, "shares_of_the_highest_filled_state_percent": {"O 2p": 96, "the rest": 4}, "shares_of_the_lowest_empty_state_percent": {"In 5s": 69, "In 5p": 1, "the rest": 30}}, "ground_state": {"method": "r²SCAN", "program": "our DFT code", "energy_above_hull_meV_per_atom": 39, "magnetic_order": "none"}, "notes_on_the_results": {"notes": ["At the conduction-band bottom the band is so light that few k-points lie near it, so the shares within 0.3 eV of it may be off by 10 points.", "The remaining notes are on the crystal's structure and ground state.", "The crystal lies 39 meV per atom above another structure of this formula, a measured one (COD 2310009) in space group Ia-3."]}, "run_times": {"this_property": ["Our DFT code, r²SCAN single point with density of states (20 atoms, 100 k-points, 700-point k-mesh for the density of states): 18 s on 16 vCPUs (AMD EPYC)."]}}